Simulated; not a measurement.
{"series": "Competing phases: rutile TiO₂ with n times 2 Ga for Ti and 1 O vacancy, in the lowest arrangement found, stress-free", "what_changes": "the share", "about": "These values are gathered from the members' own records, and the series may have further members that aren't given here. A pair of members is compared in the methods that have both. The methods disagree on it if two put it in opposite orders, each by more than any stated margin, and it's otherwise too close to tell if one is within that margin. Signs are counted likewise. A percentage is null where the mean size is within the margin. Agreement between methods doesn't show that they're right.", "quantities": [{"quantity": "the anatase phase's energy over the rutile one's, in meV per formula unit", "methods_and_checks": [{"for": ["n = 0"], "about": "DFT in VASP at 0 K, in small ordered cells, from structures that the learned potential PET-MAD proposed. Each functional has its own relaxations, but for HSE06, which is on the r²SCAN+rVV10 structures. Of the checks against measurements that bear on such cells, r²SCAN+rVV10 passed none and missed 1, as the members' records say. Every method here puts undoped anatase, brookite and α-PbO₂-type TiO₂ below rutile, though all three are measured to lie above it."}, {"for": ["n = 1 in 24 formula units, Ti₂₂Ga₂O₄₇", "n = 1 in 16 formula units, Ti₁₄Ga₂O₃₁", "n = 1 in 12 formula units, Ti₁₀Ga₂O₂₃", "n = 1 in 8 formula units, Ti₆Ga₂O₁₅", "n = 2 in 8 formula units, Ti₄Ga₄O₁₄"], "about": "DFT in VASP at 0 K, in small ordered cells, from structures that the learned potential PET-MAD proposed. Each functional has its own relaxations, but for HSE06, which is on the r²SCAN+rVV10 structures. Of the checks against measurements that bear on such cells, r²SCAN+rVV10 passed none and missed 1, as the members' records say. A doped cell is one arrangement in one shape of cell, either of which can decide the sign of a change. Every method here puts undoped anatase, brookite and α-PbO₂-type TiO₂ below rutile, though all three are measured to lie above it."}], "members": [{"member": "n = 0", "r²SCAN+rVV10": -4.3, "PBEsol": -62.8, "LDA": -34.6, "HSE06": -91.3}, {"member": "n = 1 in 24 formula units, Ti₂₂Ga₂O₄₇", "r²SCAN+rVV10": 6.2, "PBEsol": -53.5, "LDA": -20.2, "HSE06": -86.7}, {"member": "n = 1 in 16 formula units, Ti₁₄Ga₂O₃₁", "r²SCAN+rVV10": 18.7, "PBEsol": -41.4, "LDA": -6.9, "HSE06": -80.2}, {"member": "n = 1 in 12 formula units, Ti₁₀Ga₂O₂₃", "r²SCAN+rVV10": -10.4, "PBEsol": -68.7, "LDA": -32.2, "HSE06": -103.4}, {"member": "n = 1 in 8 formula units, Ti₆Ga₂O₁₅", "note": "As the cell repeats, its added Ga atoms form endless rows of sites under 4.7 Å apart. From some starts the learned potential relaxed the anatase cell into another structure, which it put about 9 meV per formula unit lower, so that cell is probably only metastable.", "r²SCAN+rVV10": -11.5, "PBEsol": -69.5, "LDA": -30.7, "HSE06": -104.9}, {"member": "n = 2 in 8 formula units, Ti₄Ga₄O₁₄", "note": "As the cell repeats, its added Ga atoms form an endless network of sites under 4.7 Å apart. From some starts the learned potential relaxed the rutile cell into another structure, which it put about 154 meV per formula unit lower, so that cell is probably only metastable. From some starts the learned potential relaxed the anatase cell into another structure, which it put about 64 meV per formula unit lower, so that cell is probably only metastable. The anatase cell is partly rebuilt, since its framework has 5 bonds that the ideal phase lacks.", "r²SCAN+rVV10": -204.1, "PBEsol": -204.9, "LDA": -201.5, "HSE06": -226.7}], "agreement": {"margin": 1.5, "all methods": {"on_each_member's_sign": {"agree": 4, "disagree": 2}, "on_each_pair's_order": {"agree": 12, "disagree": 2, "too_close_to_tell": 1}}, "PBEsol against r²SCAN+rVV10": {"on_each_member's_sign": {"agree": 4, "disagree": 2}, "on_each_pair's_order": {"agree": 14, "disagree": 0, "too_close_to_tell": 1}, "mean_difference": -49.2, "mean_absolute_difference_as_percent_of_the_mean_size": 115.8, "mean_absolute_difference_in_changes_between_members_as_percent_of_their_mean_size": 25.7}, "LDA against r²SCAN+rVV10": {"on_each_member's_sign": {"agree": 4, "disagree": 2}, "on_each_pair's_order": {"agree": 12, "disagree": 2, "too_close_to_tell": 1}, "mean_difference": -20.1, "mean_absolute_difference_as_percent_of_the_mean_size": 49.3, "mean_absolute_difference_in_changes_between_members_as_percent_of_their_mean_size": 16.2}, "HSE06 against r²SCAN+rVV10": {"on_each_member's_sign": {"agree": 4, "disagree": 2}, "on_each_pair's_order": {"agree": 14, "disagree": 0, "too_close_to_tell": 1}, "mean_difference": -81.3, "mean_absolute_difference_as_percent_of_the_mean_size": 191.1, "mean_absolute_difference_in_changes_between_members_as_percent_of_their_mean_size": 34.2}}}, {"quantity": "the brookite phase's energy over the rutile one's, in meV per formula unit", "methods_and_checks": [{"for": ["n = 0"], "about": "DFT in VASP at 0 K, in small ordered cells, from structures that the learned potential PET-MAD proposed. Each functional has its own relaxations, but for HSE06, which is on the r²SCAN+rVV10 structures. Of the checks against measurements that bear on such cells, r²SCAN+rVV10 passed none and missed 1, as the members' records say. Every method here puts undoped anatase, brookite and α-PbO₂-type TiO₂ below rutile, though all three are measured to lie above it."}, {"for": ["n = 1 in 16 formula units, Ti₁₄Ga₂O₃₁", "n = 1 in 8 formula units, Ti₆Ga₂O₁₅", "n = 2 in 8 formula units, Ti₄Ga₄O₁₄"], "about": "DFT in VASP at 0 K, in small ordered cells, from structures that the learned potential PET-MAD proposed. Each functional has its own relaxations, but for HSE06, which is on the r²SCAN+rVV10 structures. Of the checks against measurements that bear on such cells, r²SCAN+rVV10 passed none and missed 1, as the members' records say. A doped cell is one arrangement in one shape of cell, either of which can decide the sign of a change. Every method here puts undoped anatase, brookite and α-PbO₂-type TiO₂ below rutile, though all three are measured to lie above it."}], "members": [{"member": "n = 0", "r²SCAN+rVV10": -15.7, "PBEsol": -41.3, "LDA": -31.4, "HSE06": -40.8}, {"member": "n = 1 in 16 formula units, Ti₁₄Ga₂O₃₁", "r²SCAN+rVV10": -4.7, "PBEsol": -28.1, "LDA": -19.8, "HSE06": -31.0}, {"member": "n = 1 in 8 formula units, Ti₆Ga₂O₁₅", "note": "As the cell repeats, its added Ga atoms form endless rows of sites under 4.7 Å apart. The brookite cell ends in another form in PBEsol than in r²SCAN+rVV10 and the LDA, so their values are for different structures, in which some distances differ by about 0.9 Å or more, even at one volume. HSE06's energy for the brookite cell isn't for the form that r²SCAN+rVV10 kept, but for another of that functional's relaxed forms, which HSE06 puts 10 meV per formula unit lower. ", "r²SCAN+rVV10": -13.2, "PBEsol": -41.9, "LDA": -26.9, "HSE06": -49.4}, {"member": "n = 2 in 8 formula units, Ti₄Ga₄O₁₄", "note": "As the cell repeats, its added Ga atoms form an endless network of sites under 4.7 Å apart. From some starts the learned potential relaxed the rutile cell into another structure, which it put about 154 meV per formula unit lower, so that cell is probably only metastable.", "r²SCAN+rVV10": -121.1, "PBEsol": -133.3, "LDA": -118.1, "HSE06": -183.6}], "agreement": {"margin": 1.5, "all methods": {"on_each_member's_sign": {"agree": 4, "disagree": 0}, "on_each_pair's_order": {"agree": 5, "disagree": 1}}, "PBEsol against r²SCAN+rVV10": {"on_each_member's_sign": {"agree": 4, "disagree": 0}, "on_each_pair's_order": {"agree": 5, "disagree": 0, "too_close_to_tell": 1}, "mean_difference": -22.5, "mean_absolute_difference_as_percent_of_the_mean_size": 58.1, "mean_absolute_difference_in_changes_between_members_as_percent_of_their_mean_size": 14.7}, "LDA against r²SCAN+rVV10": {"on_each_member's_sign": {"agree": 4, "disagree": 0}, "on_each_pair's_order": {"agree": 6, "disagree": 0}, "mean_difference": -10.4, "mean_absolute_difference_as_percent_of_the_mean_size": 30.7, "mean_absolute_difference_in_changes_between_members_as_percent_of_their_mean_size": 16.3}, "HSE06 against r²SCAN+rVV10": {"on_each_member's_sign": {"agree": 4, "disagree": 0}, "on_each_pair's_order": {"agree": 5, "disagree": 1}, "mean_difference": -37.5, "mean_absolute_difference_as_percent_of_the_mean_size": 97.0, "mean_absolute_difference_in_changes_between_members_as_percent_of_their_mean_size": 34.7}}}, {"quantity": "the α-PbO₂-type phase's energy over the rutile one's, in meV per formula unit", "methods_and_checks": [{"for": ["n = 0"], "about": "DFT in VASP at 0 K, in small ordered cells, from structures that the learned potential PET-MAD proposed. Each functional has its own relaxations, but for HSE06, which is on the r²SCAN+rVV10 structures. Of the checks against measurements that bear on such cells, r²SCAN+rVV10 passed none and missed 1, as the members' records say. Every method here puts undoped anatase, brookite and α-PbO₂-type TiO₂ below rutile, though all three are measured to lie above it."}, {"for": ["n = 1 in 16 formula units, Ti₁₄Ga₂O₃₁", "n = 1 in 12 formula units, Ti₁₀Ga₂O₂₃", "n = 1 in 8 formula units, Ti₆Ga₂O₁₅", "n = 2 in 8 formula units, Ti₄Ga₄O₁₄"], "about": "DFT in VASP at 0 K, in small ordered cells, from structures that the learned potential PET-MAD proposed. Each functional has its own relaxations, but for HSE06, which is on the r²SCAN+rVV10 structures. Of the checks against measurements that bear on such cells, r²SCAN+rVV10 passed none and missed 1, as the members' records say. A doped cell is one arrangement in one shape of cell, either of which can decide the sign of a change. Every method here puts undoped anatase, brookite and α-PbO₂-type TiO₂ below rutile, though all three are measured to lie above it."}], "members": [{"member": "n = 0", "r²SCAN+rVV10": -26.6, "PBEsol": -22.4, "LDA": -28.5, "HSE06": -6.2}, {"member": "n = 1 in 16 formula units, Ti₁₄Ga₂O₃₁", "r²SCAN+rVV10": 8.9, "PBEsol": 12.7, "LDA": 4.8, "HSE06": 27.7}, {"member": "n = 1 in 12 formula units, Ti₁₀Ga₂O₂₃", "r²SCAN+rVV10": -2.4, "PBEsol": -0.3, "LDA": -6.3, "HSE06": 17.2}, {"member": "n = 1 in 8 formula units, Ti₆Ga₂O₁₅", "note": "As the cell repeats, its added Ga atoms form endless rows of sites under 4.7 Å apart.", "r²SCAN+rVV10": 8.5, "PBEsol": 8.6, "LDA": -1.3, "HSE06": 32.4}, {"member": "n = 2 in 8 formula units, Ti₄Ga₄O₁₄", "note": "As the cell repeats, its added Ga atoms form an endless network of sites under 4.7 Å apart. From some starts the learned potential relaxed the rutile cell into another structure, which it put about 154 meV per formula unit lower, so that cell is probably only metastable. From some starts the learned potential relaxed the α-PbO₂-type cell into another structure, which it put about 87 meV per formula unit lower, so that cell is probably only metastable. The α-PbO₂-type cell is partly rebuilt, since its framework has 2 bonds that the ideal phase lacks.", "r²SCAN+rVV10": -221.9, "PBEsol": -188.5, "LDA": -216.1, "HSE06": -173.6}], "agreement": {"margin": 1.5, "all methods": {"on_each_member's_sign": {"agree": 3, "disagree": 1, "too_close_to_tell": 1}, "on_each_pair's_order": {"agree": 9, "disagree": 1}}, "PBEsol against r²SCAN+rVV10": {"on_each_member's_sign": {"agree": 4, "disagree": 0, "too_close_to_tell": 1}, "on_each_pair's_order": {"agree": 9, "disagree": 0, "too_close_to_tell": 1}, "mean_difference": 8.72, "mean_absolute_difference_as_percent_of_the_mean_size": 16.3, "mean_absolute_difference_in_changes_between_members_as_percent_of_their_mean_size": 13.8}, "LDA against r²SCAN+rVV10": {"on_each_member's_sign": {"agree": 4, "disagree": 0, "too_close_to_tell": 1}, "on_each_pair's_order": {"agree": 9, "disagree": 0, "too_close_to_tell": 1}, "mean_difference": -2.78, "mean_absolute_difference_as_percent_of_the_mean_size": 9.5, "mean_absolute_difference_in_changes_between_members_as_percent_of_their_mean_size": 6.7}, "HSE06 against r²SCAN+rVV10": {"on_each_member's_sign": {"agree": 4, "disagree": 1}, "on_each_pair's_order": {"agree": 9, "disagree": 0, "too_close_to_tell": 1}, "mean_difference": 26.2, "mean_absolute_difference_as_percent_of_the_mean_size": 48.8, "mean_absolute_difference_in_changes_between_members_as_percent_of_their_mean_size": 12.7}}}]}